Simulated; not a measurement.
{"formula": "MnN2S2", "space_group": "P-1", "property": "band gap", "method": {"name": "HSE06, without phonons or spin–orbit coupling", "program": "dft", "known_error": "In our tests on 44 magnetic insulators of 3d metals, HSE06 missed the measured gap, mostly an edge of absorption, by 0.7 eV on average, and was usually too wide."}, "notes": ["Whether the gap is direct is judged in the zone of the magnetic cell, which is twice as large as the crystal's primitive cell and folds its bands.", "The remaining notes are on the crystal's structure and ground state.", "The crystal's structure is within 0.1 Å of space group C2/m.", "r²SCAN+rVV10 can choose the wrong magnetic order, or give one to a crystal that really has none."], "caution": "The crystal's structure or ground state is in some doubt; see the notes after the results.", "structure": {"cell": {"a": 3.358, "b": 5.767, "c": 9.61, "alpha": 88.12, "beta": 85.89, "gamma": 89.88}, "sites": [["Mn", "2i", 0.25, 0.246, 0.0006], ["N", "2i", 0.1961, 0.2359, 0.4501], ["N", "2i", 0.3038, 0.2654, 0.5528], ["S", "2i", 0.2226, 0.5771, 0.135], ["S", "2i", 0.2782, 0.9231, 0.8601]], "relaxed_in": "r²SCAN+rVV10", "starting_structure": "a calculated one from the Alexandria database"}, "values": {"band_gap_eV": 0.99, "gap_type": "indirect", "least_direct_gap_eV": 1.33}, "ground_state": {"method": "r²SCAN+rVV10", "program": "dft", "energy_above_hull_meV_per_atom": 17, "band_gap_eV": 0.67, "magnetic_order": "antiferromagnetic"}, "notes_on_the_results": {"notes": ["The remaining notes are on the crystal's structure and ground state.", "The crystal's relaxation began in space group C2/m with 5 atoms in the primitive cell, and didn't keep that symmetry.", "A non-collinear magnetic order, of which none was calculated, is likely to be lower."]}, "run_times": {"this_property": ["HSE06 single point with band energies (20 atoms, 20 k-points, bands at 6 k-points, spin-polarised): 44 s on 16 vCPUs (AMD EPYC).", "PBEsol+U single point, 6 runs (20 atoms, 12 k-points, spin-polarised): 10 to 12 s each on 4 vCPUs (AMD EPYC), summing to 67 s.", "PBEsol+U search for the lowest filling of the orbitals (20 atoms, 12 k-points, spin-polarised, light settings): 40 s on 4 vCPUs (AMD EPYC).", "HSE06 single point with band energies (20 atoms, 20 k-points, bands at 6 k-points, spin-polarised): 8.3 min on 16 vCPUs (AMD EPYC).", "Together these used 2.5 vCPU-hours."]}}